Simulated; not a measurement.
{"formula": "La2B4O9", "space_group": "P-1", "property": "orbital make-up of the electronic states", "method": {"name": "r²SCAN, with Löwdin's projections of the states", "program": "our DFT code", "known_error": "In our tests on 61 crystals, our DFT code and VASP agreed within 0.05 eV on a centre and 1 point on a share nine times in ten, but another choice of orbitals often changes a share by 10 to 60% of itself, and typically moves a centre by 0.1 eV, or by 0.3 for an early metal's d and 0.7 for a metal's p."}, "notes": ["Our DFT code projects the states on free atoms' orbitals, made orthogonal by Löwdin's method, and our own script averages over energy, so counts and shares are approximate.", "A shell's centre is the mean energy of the middle 80% of its filled states, over all its element's atoms, and its marks are the means around their 10% and 90% points. Its count includes its share of the bonds, so a formally empty shell has one too.", "What a shell has below the lowest energy that is counted, as in the 2s bands of N, O and F, is left out, so its count can be short.", "Energies are from the valence-band top, and states are counted down to −12 eV. A shell may have gaps between its marks, so its centre is a mean and needn't be a level. Weight in a distant band can pull a mark far out, and the centre too.", "The shares of the highest filled and the lowest empty state are means over any states that are degenerate with them. Those within 0.3 eV can differ, since a flatter band nearby can outweigh that state.", "The rest of the states lies in shells that aren't named, such as most elements' outer s, or in no orbital, as between the atoms. Most metals' empty p shells aren't projected on, so their neighbours' counts and shares take in part of that weight.", "The d shell of La is wide enough to take in part of the neighbours' states, so its weight in the filled states can be too high.", "The f shell of La is empty in the free atom, so its count is mixed in from other states, and its weight in the filled states depends much on the projection.", "r²SCAN puts the empty f levels of La too low, so their share of the lowest empty states can be too high.", "The remaining notes are on the crystal's structure and ground state.", "The gap in r²SCAN is typically 20 to 30% too narrow, by our tests."], "values": {"filled_shells": {"La 5d": {"electrons_per_atom": 1.1, "centre_eV": -2.59, "lower_mark_eV": -5.4, "upper_mark_eV": -0.8}, "La 4f": {"electrons_per_atom": 0.2, "centre_eV": -1.63, "lower_mark_eV": -4.7, "upper_mark_eV": -0.4}, "B 2p": {"electrons_per_atom": 1.0, "centre_eV": -5.14, "lower_mark_eV": -7.6, "upper_mark_eV": -2.7}, "O 2p": {"electrons_per_atom": 4.8, "centre_eV": -2.71, "lower_mark_eV": -6.7, "upper_mark_eV": -0.5}}, "shares_within_0.3_eV_of_the_valence_band_top_percent": {"O 2p": 94, "La 5d": 2, "La 4f": 1, "the rest": 2}, "shares_within_0.3_eV_of_the_conduction_band_bottom_percent": {"La 4f": 91, "La 5d": 6, "O 2p": 1, "B 2p": 1, "the rest": 1}, "shares_of_the_highest_filled_state_percent": {"O 2p": 95, "La 5d": 2, "La 4f": 1, "the rest": 2}, "shares_of_the_lowest_empty_state_percent": {"La 4f": 77, "La 5d": 15, "B 2p": 4, "O 2p": 2, "the rest": 1}}, "structure": {"cell": {"a": 6.348, "b": 6.722, "c": 7.707, "alpha": 101.7, "beta": 96.57, "gamma": 102.61}, "sites": [["La", "2i", 0.0414, 0.0936, 0.2811], ["La", "2i", 0.3853, 0.679, 0.3565], ["B", "2i", 0.1291, 0.3574, 0.6579], ["B", "2i", 0.1632, 0.6689, 0.9239], ["B", "2i", 0.2233, 0.3352, 0.9804], ["B", "2i", 0.4928, 0.1568, 0.1824], ["O", "2i", 0.008, 0.7734, 0.0132], ["O", "2i", 0.0485, 0.5327, 0.7508], ["O", "2i", 0.0676, 0.8102, 0.4337], ["O", "2i", 0.257, 0.2675, 0.7957], ["O", "2i", 0.2688, 0.5605, 0.0341], ["O", "2i", 0.2764, 0.4061, 0.5319], ["O", "2i", 0.3181, 0.8494, 0.8849], ["O", "2i", 0.353, 0.2763, 0.1308], ["O", "2i", 0.4389, 0.0586, 0.3161]], "relaxed_in": "r²SCAN", "starting_structure": "a calculated one from the Materials Project"}, "ground_state": {"method": "r²SCAN", "program": "our DFT code", "energy_above_hull_meV_per_atom": 5, "magnetic_order": "none"}, "run_times": {"this_property": ["Our DFT code, r²SCAN single point with density of states (30 atoms, 4×4×4 k-mesh, 648-point k-mesh for the density of states): 87 s on 16 vCPUs (AMD EPYC)."]}}